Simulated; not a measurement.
{"formula": "Ag2MgTiS4", "space_group": "I-4", "property": "dielectric response", "method": {"name": "r²SCAN perturbation theory, at 0 K", "program": "dft", "known_error": "In our tests against measurements, in r²SCAN, electronic permittivities over 5, in transition metals' compounds, were typically 16% too high (12 crystals), and static ones under 20 in those compounds were 13% off (10, mostly measured at room temperature)."}, "notes": ["The indices and the reflectance, at normal incidence, hold well below the gap and above the vibrations, and the polarisability is by Clausius and Mossotti's relation. A single permittivity is a mean over directions, and the single index and the reflectance follow from the mean electronic permittivity. The principal indices are listed lowest first, and the birefringence is their spread.", "Tensors have x along a and y in the plane of a and b, and a Born tensor is that of the atom at its site's listed position, with a row for each direction of the field. An element's sites are numbered in the structure's order.", "The listed frequencies are harmonic, at Γ and transverse, with each degenerate set given once. Stability away from Γ wasn't calculated.", "The static permittivity is for a cell that keeps its shape, so it leaves out any part from a piezoelectric strain.", "The remaining notes are on the crystal's structure and ground state.", "r²SCAN puts Cu's and Ag's filled d levels too high, so such a compound's gap is typically 0.6 to 1.1 eV too narrow, and can close."], "caution": "Some of these results are doubtful; see the notes after them.", "values": {"static_permittivity": 9.68, "electronic_permittivity": 6.58, "ionic_permittivity": 3.1, "refractive_index": 2.57, "principal_refractive_indices": [2.502, 2.598, 2.598], "birefringence": 0.096, "reflectance_below_the_gap": 0.193, "electronic_polarisability_Å3_per_formula_unit": 28.2, "static_permittivity_tensor": [[9.92, 0, 0], [0, 9.92, 0], [0, 0, 9.21]], "electronic_permittivity_tensor": [[6.75, 0, 0], [0, 6.75, 0], [0, 0, 6.26]], "born_charges_e": [{"site": "Ag1", "mean": 0.98, "tensor": [[0.92, -0.05, 0], [0.05, 0.92, 0], [0, 0, 1.1]]}, {"site": "Ag2", "mean": 0.98, "tensor": [[1.17, 0.08, 0], [-0.08, 1.17, 0], [0, 0, 0.61]]}, {"site": "Mg", "mean": 2.22, "tensor": [[2.03, -0.42, 0], [0.42, 2.03, 0], [0, 0, 2.6]]}, {"site": "Ti", "mean": 3.52, "tensor": [[3.61, -0.42, 0], [0.42, 3.61, 0], [0, 0, 3.33]]}, {"site": "S", "mean": -1.92, "tensor": [[-1.83, 0.91, 0.95], [0.5, -2.03, -1.0], [0.52, -0.95, -1.91]]}], "infrared_active_frequencies_cm-1": [35, 56, 68, 96, 166, 194, 207, 208, 322, 334, 405, 407], "permittivity_that_each_adds": [0.09, 0.0, 0.03, 0.36, 0.32, 0.07, 0.27, 0.07, 0.39, 0.23, 0.37, 0.89], "other_optical_frequencies_cm-1": [230, 251, 372], "highest_polar_longitudinal_frequency_cm-1": 450}, "structure": {"cell": {"a": 5.747, "c": 10.998}, "sites": [["Ag", "2a", 0, 0, 0], ["Ag", "2c", 0, 0.5, 0.25], ["Mg", "2b", 0, 0, 0.5], ["Ti", "2d", 0, 0.5, 0.75], ["S", "8g", 0.2212, 0.2632, 0.6307]], "relaxed_in": "r²SCAN", "starting_structure": "a calculated one from the Alexandria database"}, "ground_state": {"method": "r²SCAN", "program": "dft", "energy_above_hull_meV_per_atom": 27, "magnetic_order": "none"}, "notes_on_the_results": {"notes": ["The k-mesh may be coarse for the vibrations. It wasn't refined further, since a small error in their forces would change the static permittivity by under 4%.", "Of the 3.10 that the ions add to the mean permittivity, 0.89 comes from the vibration at 407 cm⁻¹ (kinetic energy 51% Ti and 49% S), 0.39 from that at 322 cm⁻¹ (59% Mg and 40% S) and 0.37 from that at 405 cm⁻¹ (50% S and 50% Ti). The lowest vibration that adds 0.1 or more is at 96 cm⁻¹ (38% Ag, 30% S, 20% Ti and 12% Mg), and adds 0.36. The polar vibrations' mean frequency, weighted by what each adds and taken over inverse squares, is 194 cm⁻¹. That leaves out those under 68 cm⁻¹, which together add only 0.09.", "The lowest optical vibration's kinetic energy is 81% Ag and 15% S, and the highest one's 51% Ti and 49% S."]}, "run_times": {"this_property": ["r²SCAN DFPT Γ-point phonons, permittivity and Born charges with their ground state (8 atoms, 75 k-points, further k-points of its own for the field's response): 39 s on 16 vCPUs (Intel Xeon)."]}}